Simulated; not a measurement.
{"formula": "Tl2SrCaCl6", "space_group": "R3", "property": "refractive index and optical absorption", "method": {"name": "r²SCAN+rVV10 by independent particles, moved to HSE06's gap, without excitons, local fields, phonons or spin–orbit coupling", "program": "dft", "known_error": "In our tests on 54 crystals with direct gaps over 1.2 eV, it missed the refractive index measured below the gap by 3% on average, while Abbe numbers were about a quarter too high, and absorption near the edge was often only half the measured."}, "notes": ["If p, d or f levels of Tl form a band edge, spin–orbit coupling mixes them, which can brighten a weak or forbidden transition, though not one that parity forbids.", "The onsets share the error of HSE06's gap. In our tests on ten halides of Tl or Pb, HSE06 without spin–orbit coupling missed the measured gap by 0.3 eV on average, either way.", "In our tests on five halides of Tl or Pb, HSE06's gap with the coupling was 0.4 to 1.0 eV narrower than the measured one.", "Coordinates of k are in the reciprocal axes of the conventional cell.", "The remaining notes are on the crystal's structure and ground state.", "Without spin–orbit coupling, the gap in r²SCAN+rVV10 of a halide of Tl or Pb is typically about 10% too narrow.", "With spin–orbit coupling a gap in r²SCAN+rVV10 is usually too narrow, so it needn't be nearer the real one than the gap without."], "caution": "Some of these results are doubtful; see the notes after them.", "values": {"refractive_index_at_long_wavelengths": 1.8, "electronic_permittivity": 3.23, "refractive_index_at_589_nm": 1.83, "refractive_index_at_589_nm_by_polarisation": {"across c": 1.84, "along c": 1.82}, "birefringence_at_long_wavelengths": 0.025, "birefringence_at_589_nm": 0.027, "abbe_number": 30, "onset_of_direct_absorption_at_1_per_μm_eV": 5.48, "onset_above_band_gap_eV": 0.08, "onset_of_direct_absorption_at_10_per_μm_eV": 5.54, "direct_absorption_at_589_nm_per_μm": 0, "efficiency_of_an_ideal_solar_cell_0.5_μm_thick_by_direct_absorption_percent": 0.0}, "structure": {"cell": {"a": 7.643, "c": 18.361}, "sites": [["Tl", "3a", 0, 0, 0], ["Tl", "3a", 0, 0, 0.5001], ["Sr", "3a", 0, 0, 0.2279], ["Ca", "3a", 0, 0, 0.7265], ["Cl", "9b", 0.0798, 0.3388, 0.7995], ["Cl", "9b", 0.0874, 0.7266, 0.3017]], "relaxed_in": "r²SCAN+rVV10", "starting_structure": "a calculated one from the Alexandria database"}, "ground_state": {"method": "r²SCAN+rVV10", "program": "dft", "energy_above_hull_meV_per_atom": 47, "magnetic_order": "none"}, "notes_on_the_results": {"notes": ["Every transition is moved up by 0.64 eV, which makes the least direct gap 5.48 eV, as in HSE06. The band gap in HSE06 is 5.40 eV, and without phonons nothing is absorbed between the two.", "The transition across r²SCAN+rVV10's least direct gap, at the zone-boundary point k = (0, 0, 1.5), is weak: its Kane energy 2|p|²/m is 0.27 eV, as a mean over polarisations (0.00 across c and 0.81 along c). The first transition at that point whose mean Kane energy is 1 eV or more lies 0.06 eV higher. But absorption is strong just above that gap, so the transition across the least direct gap doesn't describe the edge.", "Up to 12 eV, the mean ε₂, smoothed by 0.1 eV, has peaks of 5.7 at 6.9 eV, 5.1 at 7.6 eV, 3.0 at 8.9 eV and 3.0 at 10.3 eV.", "Spin–orbit coupling, which is left out, narrows the least direct gap by 0.32 eV, and may move the onsets by as much."]}, "run_times": {"this_property": ["HSE06 single point with band energies (10 atoms, 16 k-points, bands at 2 k-points): 16 s on 16 vCPUs (Intel Xeon).", "r²SCAN+rVV10 single point with independent-particle optics (10 atoms, 4×4×4 k-mesh, 109 bands, k·p interpolation between the k-points): 64 s on 4 vCPUs (Intel Xeon).", "r²SCAN+rVV10 single point with independent-particle optics (10 atoms, 4×4×4 k-mesh, 1 k-point for the optics, 40 empty bands): 43 s on 4 vCPUs (Intel Xeon).", "Together these used 11 vCPU-minutes."]}}